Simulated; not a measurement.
{"title": "Electromigration barriers: the Ni vacancy on NiSi(011)", "crystal": {"formula": "NiSi", "structure": "MnP type", "space group": "Pnma (62)", "r²SCAN conventional cell's edges in Å, and its angles": [5.111, 3.344, 5.57, 90.0, 90.0, 90.0]}, "face": "An ideal cut, bare and relaxed, with no search for a reconstruction or segregation. It has Si outermost. Of this plane's 4 ideal cuts it's the lowest in r²SCAN, at the exact composition. Of the 5 densest lattice planes that were compared, this has the lowest r²SCAN surface energy, as the mean of a cut's two sides. Those cuts are all between whole layers. A face with only part of its top layer wasn't among them, and can be lower.", "method": "Plane-wave PAW DFT, in a periodic slab of 208 atoms, 8.5 Å thick, with its lowest layers held, about 15 Å of vacuum and a dipole correction, at the perfect crystal's lattice at 0 K, with no spin–orbit coupling or zero-point energy. The learned potential PET-MAD proposed the starting structures, and gives none of the values. Structures and vibrations are r²SCAN's, without spin, with 0.25 eV of Gaussian smearing and k-points about 0.19 Å⁻¹ apart. Energies are single points on an interpolated mesh that is twice as fine, extrapolated from 0.15 eV of smearing to none, each with a search for lower electronic and magnetic states at 0.31 Å⁻¹. PBEsol and RPBE take those structures, scaled to their own volumes of the crystal. The smooth cutoff's middle is 480 eV in r²SCAN and 360 eV in the others. In our usual cell, of 104 sites, the defect came too near its own image, so the whole search was repeated in this wider one. The runs below include every cell's, and our tests of size began from the usual cells. The chemical potentials come from a bulk cell of 96 sites. The vibrations of form 2, the saddle of hop 4, the saddle of hop 6, the saddle of hop 7, the saddle of hop 13 and the saddle of hop 15 were run separately, in 423 minutes on an H100, and aren't among its listed runs.", "lab_check": "This method missed its lab check. The main method differed from 11 measured barriers of a metal's own adatom, on faces of Al, Cu, Ir, Rh and W, by 22% on average (9 too high), and gave no value for 1 more. Our limit for passing is 20%. Vacancies, formation energies and compounds' faces are unchecked.", "our_tests": "In r²SCAN, on pure metals, larger slabs moved 47 defects' easiest barriers on average by 5% of their mean size (0.29 eV at most, and 8 by over 10%), their formation energies by 10% (0.22 eV, and 22), and 39 activation energies by 4% (0.28 eV, and 7). Denser k-points moved barriers and activation energies by under 1% on average, and δD's prefactor by up to twofold. Compounds' faces weren't tested so. A search can miss a lower form or route. ", "about": "As this defect travels it carries 1 Ni atom the other way. A migration barrier is the highest saddle of the lowest route found on which the defect advances without end, over the lowest form that has the same atoms, which needn't lie on that route. How much it carries depends on its number too, so the activation energy adds its formation energy, with atoms taken from or given to the bulk. That is an effective energy at 300 °C, with the chemical potentials that the bulk's single defects set at the exact composition. δD is its number per area in equilibrium, with its vibrations' entropy, times its diffusion coefficient and an atom's volume, on a terrace with no steps or thermal expansion. Neither δD nor the activation energy is given where it forms for under 0.15 eV in this slab, since a face with so cheap a defect wouldn't stay as it was cut. Rates are from classical harmonic transition-state theory, with the forms in equilibrium with each other, and are poor for barriers under about 0.15 eV. All methods use r²SCAN's vibrations of all the free atoms, in which any mode under 0.6 THz counts as that, but for a saddle's unstable one. Diffusion is that of a walk on the listed hops. A hop with no prefactor of its own takes that of r²SCAN's limiting one, and a form with no vibrations of its own takes the entropy of r²SCAN's lowest. The walk's count of parallel paths can be threefold off. The temperatures stand for a working chip, an accelerated test and the hottest step in making its wiring, at zero pressure. The current's force isn't calculated here. Lengths are in Å, volumes in Å³, charges in e and moments in μB. Bader charges are rough, and are left out where the program found their basins unstable.", "search": {"about": "The potential tried hops of near atoms of either element into an empty site, and of two in a chain where one alone fell back. The defect had to stay within about 5 Å across, with at most three further misplaced atoms or empty sites, and no deeper than 1.6 Å. It sought no saddle over 7 eV. r²SCAN screened the likely hops by single points, and refined the lowest routes by climbing-image elastic bands.", "on the potential": {"forms": 130, "elastic bands": 932}, "in r²SCAN": {"single points": 75, "relaxations": 15, "elastic bands": 17}}, "effective formation energy of its lowest form, eV": {"r²SCAN": 0.77, "PBEsol": 0.75, "RPBE": 0.72, "spread": "0.04 eV, or 6% of their mean size"}, "supercell": [[10.2218, -12.9937, 0.0], [10.2218, 12.9937, 0.0], [0.0, 0.0, 24.0]], "top layers of the clean face, in r²SCAN": {"Si": {"mean Bader charge": 0.39}, "Ni": {"mean Bader charge": -0.49}}, "forms, with energies over each method's lowest": [{"form": 1, "energy, eV": {"r²SCAN": 0.0, "PBEsol": 0.0, "RPBE": 0.0}, "in r²SCAN": {"parts": [{"part": "Ni vacancy", "site's depth under the top": 0.8, "neighbours": {"Si": "1 at 1.41, 1 at 2.00, 1 at 2.14, 1 at 2.19, 1 at 2.25", "Ni": "1 at 2.61, 1 at 2.73, 1 at 2.83"}, "neighbours in the perfect cell": {"Si": "1 at 2.24, 2 at 2.26, 1 at 2.28, 1 at 2.35", "Ni": "1 at 2.58, 1 at 2.63, 1 at 2.71"}, "neighbours' mean Bader charges": {"Si": 0.36, "Ni": -0.65}}], "other atoms far off any site, with that distance": [["Si", 0.85]], "structure": {"elements, in order": "Si48Ni32Si64Ni63", "positions": [[11.8635, -8.3797, 6.5], [11.1356, -11.6281, 6.5], [4.1971, 3.0218, 7.4558], [13.6911, -6.7234, 7.4558], [11.8635, -6.6585, 9.3671], [11.1356, -9.9069, 9.3671], [6.7526, -1.8828, 6.5], [6.0247, -5.1312, 6.5], [9.3081, -3.475, 7.4558], [8.5802, -0.2266, 7.4558], [6.7526, -0.1616, 9.3671], [6.0247, -3.41, 9.3671], [6.7526, 4.614, 6.5], [6.0247, 1.3656, 6.5], [9.3081, 3.0218, 7.4558], [8.5802, 6.2703, 7.4558], [6.7526, 6.3352, 9.3671], [6.0247, 3.0868, 9.3671], [16.9744, -1.8828, 6.5], [16.2465, -5.1312, 6.5], [9.3081, 9.5187, 7.4558], [18.802, -0.2266, 7.4558], [16.9744, -0.1616, 9.3671], [16.2465, -3.41, 9.3671], [11.8635, -1.8828, 6.5], [11.1356, -5.1312, 6.5], [14.419, -3.475, 7.4558], [13.6911, -0.2266, 7.4558], [11.8635, -0.1616, 9.3671], [11.1356, -3.41, 9.3671], [11.8635, 4.614, 6.5], [11.1356, 1.3656, 6.5], [14.419, 3.0218, 7.4558], [13.6911, 6.2703, 7.4558], [11.8635, 6.3352, 9.3671], [11.1356, 3.0868, 9.3671], [1.6417, -1.8828, 6.5], [11.1356, 7.8624, 6.5], [4.1971, -3.475, 7.4558], [3.4692, -0.2266, 7.4558], [1.6417, -0.1616, 9.3671], [11.1356, 9.5836, 9.3671], [6.7526, -8.3797, 6.5], [16.2465, 1.3656, 6.5], [9.3081, -9.9718, 7.4558], [8.5802, -6.7234, 7.4558], [6.7526, -6.6585, 9.3671], [16.2465, 3.0868, 9.3671], [10.2611, -8.0234, 8.2363], [2.5162, 1.7218, 8.2363], [10.1826, -11.8553, 8.5866], [12.8165, -8.6069, 8.5866], [5.1501, -1.5266, 8.2363], [7.6271, -4.775, 8.2363], [5.0717, -5.3584, 8.5866], [7.7056, -2.11, 8.5866], [5.1501, 4.9703, 8.2363], [7.6271, 1.7218, 8.2363], [5.0717, 1.1384, 8.5866], [7.7056, 4.3868, 8.5866], [15.372, -1.5266, 8.2363], [7.6271, 8.2187, 8.2363], [15.2935, -5.3584, 8.5866], [17.9274, -2.11, 8.5866], [10.2611, -1.5266, 8.2363], [12.7381, -4.775, 8.2363], [10.1826, -5.3584, 8.5866], [12.8165, -2.11, 8.5866], [10.2611, 4.9703, 8.2363], [12.7381, 1.7218, 8.2363], [10.1826, 1.1384, 8.5866], [12.8165, 4.3868, 8.5866], [10.2611, 11.4671, 8.2363], [12.7381, 8.2187, 8.2363], [10.1826, 7.6352, 8.5866], [2.5947, -2.11, 8.5866], [15.372, 4.9703, 8.2363], [17.849, 1.7218, 8.2363], [15.2935, 1.1384, 8.5866], [7.7056, -8.6069, 8.5866], [4.1855, 4.6479, 10.3372], [3.4669, 1.4368, 10.3461], [1.6235, 1.4464, 12.226], [11.1384, -8.2478, 12.2667], [4.1625, -0.3214, 13.2712], [3.4536, 2.8833, 13.3562], [11.3175, -9.5014, 14.6761], [0.8802, -0.2911, 14.9465], [9.2967, -1.8426, 10.337], [8.581, -5.0869, 10.3423], [6.7039, -5.0476, 12.2041], [6.0431, -1.7938, 12.2163], [9.2567, -6.9169, 13.3203], [8.5968, -3.6089, 13.2734], [6.7814, -3.5993, 14.9558], [5.9445, -6.8221, 14.9906], [9.3109, 4.6608, 10.3278], [8.5886, 1.401, 10.3316], [6.7242, 1.4584, 12.2103], [6.0773, 4.7024, 12.1652], [9.2853, -0.3339, 13.2573], [8.6069, 2.9231, 13.2443], [6.7945, 2.936, 14.9496], [5.9931, -0.3224, 14.9448], [9.2975, 11.1648, 10.3329], [8.5914, 7.9169, 10.3316], [6.7196, 7.9427, 12.226], [16.2817, -1.7881, 12.2186], [9.2882, 6.1858, 13.2534], [8.6017, 9.4345, 13.2593], [17.0405, -3.547, 14.9854], [5.9959, 6.1552, 14.975], [14.4194, -1.8285, 10.3377], [13.7021, -5.0714, 10.3248], [11.8517, -5.0296, 12.2024], [11.1628, -1.7971, 12.2141], [14.4935, -6.7559, 13.1881], [13.7301, -3.5846, 13.2813], [11.8726, -3.6408, 14.9028], [11.1543, -7.0868, 14.8111], [14.3947, 4.654, 10.3235], [13.6968, 1.4008, 10.3342], [11.8327, 1.4472, 12.2126], [11.1576, 4.7, 12.2076], [14.3977, -0.3258, 13.2757], [13.6925, 2.9151, 13.2443], [11.893, 2.9244, 14.9587], [11.0912, -0.3375, 14.9605], [4.189, -1.8325, 10.3329], [13.6859, 7.9159, 10.3277], [11.8315, 7.9534, 12.2122], [11.1649, 11.2083, 12.2198], [14.3789, 6.1884, 13.2485], [3.4793, -3.5607, 13.2605], [11.89, 9.4249, 14.967], [11.0931, 6.1758, 14.9649], [9.305, -8.3237, 10.3398], [18.8158, 1.4382, 10.3458], [16.9733, 1.4763, 12.2224], [16.2074, 4.7118, 12.1615], [19.5136, -0.2931, 13.2572], [8.6825, -9.9651, 13.3283], [17.0081, 2.9777, 14.8981], [16.2314, -0.3011, 14.9526], [10.2597, -12.8897, 11.1252], [12.7357, -9.6322, 11.192], [10.1856, -10.1957, 11.4832], [12.833, -6.9574, 11.4107], [10.306, -11.3485, 13.9883], [12.8416, -8.115, 13.7362], [2.5619, 0.9695, 14.1782], [5.1247, -6.3961, 11.109], [7.6261, -3.1541, 11.1409], [5.0539, -3.7248, 11.4361], [7.709, -0.4823, 11.4432], [5.1575, -4.8825, 13.9512], [7.5991, -1.656, 13.9564], [5.1098, -2.2697, 14.2002], [7.6297, -5.5467, 14.1722], [5.1362, 0.099, 11.1406], [7.6486, 3.3382, 11.1136], [5.0652, 2.7697, 11.4455], [7.7325, 6.0234, 11.4276], [5.1909, 1.6124, 13.965], [7.6051, 4.8609, 13.9319], [5.1376, 4.2319, 14.1227], [7.6732, 0.9801, 14.1846], [15.3867, -6.396, 11.0766], [17.8542, -3.1528, 11.1349], [15.2938, -3.7244, 11.4451], [17.9412, -0.4663, 11.4462], [15.4272, -4.8661, 14.0107], [17.8325, -1.619, 13.9616], [15.3472, -2.2596, 14.2031], [7.673, 7.4881, 14.2034], [10.2454, -6.3967, 11.1662], [12.7493, -3.1457, 11.1412], [10.1722, -3.7341, 11.4477], [12.8266, -0.4845, 11.4445], [10.2712, -4.9573, 13.9347], [12.7058, -1.6582, 13.9684], [10.2165, -2.2872, 14.1872], [12.7824, -5.5682, 14.1663], [10.2575, 0.0864, 11.1306], [12.7297, 3.334, 11.1203], [10.1768, 2.7624, 11.4327], [12.8117, 6.0193, 11.4341], [10.2868, 1.6034, 13.9583], [12.6964, 4.8588, 13.9511], [10.216, 4.2315, 14.1873], [12.7688, 0.9719, 14.1947], [10.2574, 6.5955, 11.1274], [2.5158, -3.1507, 11.1306], [10.1742, 9.2767, 11.4445], [2.6018, -0.4832, 11.4321], [10.2879, 8.1179, 13.9593], [2.4797, -1.6408, 13.9827], [10.2189, 10.745, 14.2003], [12.7663, 7.4835, 14.1951], [15.3758, 0.1017, 11.15], [7.6346, -9.6304, 11.1577], [15.2799, 2.7562, 11.4296], [7.6909, -6.9735, 11.4293], [15.4036, 1.62, 13.9443], [7.4846, -8.1176, 13.8508], [15.2788, 4.2431, 14.1636], [17.9072, 1.0151, 14.2033]]}}}, {"form": 2, "energy, eV": {"r²SCAN": 0.06, "PBEsol": 0.15, "RPBE": 0.05}, "in r²SCAN": {"parts": [{"part": "Si vacancy", "site's depth under the top": 0.0}, {"part": "Si vacancy", "site's depth under the top": 0.0}, {"part": "Si on Ni's site", "site's depth under the top": 0.8}, {"part": "Si adatom", "height over the top": 0.56, "straight beneath": "Si, 8.1 down", "neighbours": {"Ni": "1 at 2.29, 1 at 2.33, 1 at 2.59", "Si": "1 at 2.35, 1 at 2.49"}}], "the parts' distances from each other, from an antisite's lattice site": [3.35, 2.27, 2.92, 2.26, 3.74, 4.34], "its vibrations' entropy over form 1's, in k": 0.1, "its share of these defects at 300 °C": 0.26}}, {"form": 3, "energy, eV": {"r²SCAN": 0.22, "PBEsol": 0.22, "RPBE": 0.21}, "in r²SCAN": {"parts": [{"part": "Ni vacancy", "site's depth under the top": 1.0}]}}, {"form": 4, "energy, eV": {"r²SCAN": 0.26, "PBEsol": 0.26, "RPBE": 0.21}, "in r²SCAN": {"parts": [{"part": "Si vacancy", "site's depth under the top": 0.0}, {"part": "Si on Ni's site", "site's depth under the top": 1.0}], "the parts' distances from each other, from an antisite's lattice site": [2.31]}}, {"form": 5, "energy, eV": {"r²SCAN": 0.28, "PBEsol": 0.26, "RPBE": 0.23}, "in r²SCAN": {"parts": [{"part": "Ni vacancy", "site's depth under the top": 0.8}], "other atoms far off any site, with that distance": [["Ni", 1.44], ["Si", 0.9], ["Si", 0.77]]}}, {"form": 6, "energy, eV": {"r²SCAN": 0.36, "PBEsol": 0.41, "RPBE": 0.25}, "in r²SCAN": {"parts": [{"part": "Si vacancy", "site's depth under the top": 0.0}, {"part": "Si on Ni's site", "site's depth under the top": 1.0}], "the parts' distances from each other, from an antisite's lattice site": [2.32]}}, {"form": 7, "energy, eV": {"r²SCAN": 0.54, "PBEsol": 0.69, "RPBE": 0.5}, "in r²SCAN": {"parts": [{"part": "Si vacancy", "site's depth under the top": 0.0}, {"part": "Ni vacancy", "site's depth under the top": 1.0}, {"part": "Si adatom", "height over the top": 0.6, "straight beneath": "Si, 2.4 down", "neighbours": {"Ni": "1 at 2.26, 1 at 2.62, 1 at 2.78", "Si": "1 at 2.29, 1 at 2.41"}}], "the parts' distances from each other": [2.31, 3.09, 2.53]}}, {"form": 8, "energy, eV": {"r²SCAN": 0.6, "PBEsol": 0.6, "RPBE": 0.52}, "in r²SCAN": {"parts": [{"part": "Si vacancy", "site's depth under the top": 0.0}, {"part": "Si vacancy", "site's depth under the top": 0.0}, {"part": "Si on Ni's site", "site's depth under the top": 1.0}, {"part": "Si on Ni's site", "site's depth under the top": 0.8}, {"part": "Ni adatom", "height over the top": -1.24, "straight beneath": "no atom", "neighbours": {"Si": "2 at 2.18, 2 at 2.27, 1 at 2.40", "Ni": "1 at 2.35, 1 at 2.63, 1 at 2.70"}}], "the parts' distances from each other, from an antisite's lattice site": [3.35, 2.31, 2.27, 3.16, 2.32, 2.26, 1.32, 2.58, 1.83, 1.81], "other atoms far off any site, with that distance": [["Si", 0.62], ["Si", 0.61]]}}, {"form": 9, "energy, eV": {"r²SCAN": 0.6, "PBEsol": 0.5, "RPBE": 0.53}, "in r²SCAN": {"parts": [{"part": "Si vacancy", "site's depth under the top": 0.0}, {"part": "Ni vacancy", "site's depth under the top": 0.8}, {"part": "Si adatom", "height over the top": 0.1, "straight beneath": "no atom", "neighbours": {"Ni": "1 at 2.34, 1 at 2.37, 1 at 2.54", "Si": "1 at 2.43, 1 at 2.50, 1 at 2.75"}}], "the parts' distances from each other": [2.27, 2.43, 3.3], "other atoms far off any site, with that distance": [["Ni", 1.3], ["Si", 0.95]]}}, {"form": 10, "energy, eV": {"r²SCAN": 0.65, "PBEsol": 0.63, "RPBE": 0.56}, "in r²SCAN": {"parts": [{"part": "Si vacancy", "site's depth under the top": 0.0}, {"part": "Si on Ni's site", "site's depth under the top": 0.8}], "the parts' distances from each other, from an antisite's lattice site": [2.26], "other atoms far off any site, with that distance": [["Ni", 1.45], ["Si", 0.74]]}}, {"form": 11, "energy, eV": {"r²SCAN": 0.71, "PBEsol": 0.66, "RPBE": 0.62}, "in r²SCAN": {"parts": [{"part": "Si vacancy", "site's depth under the top": 0.0}, {"part": "Ni vacancy", "site's depth under the top": 1.0}, {"part": "Si on Ni's site", "site's depth under the top": 0.8}, {"part": "Ni adatom", "height over the top": -1.3, "straight beneath": "no atom", "neighbours": {"Si": "1 at 2.17, 1 at 2.20, 2 at 2.37, 1 at 2.45", "Ni": "1 at 2.32, 1 at 2.68, 2 at 2.71"}}], "the parts' distances from each other, from an antisite's lattice site": [2.32, 2.26, 1.41, 2.58, 1.94, 1.68], "other atoms far off any site, with that distance": [["Si", 1.09], ["Si", 0.84]]}}, {"form": 12, "energy, eV": {"r²SCAN": 0.73, "PBEsol": 0.69, "RPBE": 0.64}, "in r²SCAN": {"parts": [{"part": "Si vacancy", "site's depth under the top": 0.0}, {"part": "Si on Ni's site", "site's depth under the top": 1.0}, {"part": "Si on Ni's site", "site's depth under the top": 0.8}, {"part": "Ni on Si's site", "site's depth under the top": 0.0}], "the parts' distances from each other, from an antisite's lattice site": [2.32, 2.26, 3.35, 2.58, 2.31, 2.27], "other atoms far off any site, with that distance": [["Ni", 1.1], ["Si", 0.96]]}}, {"form": 13, "energy, eV": {"r²SCAN": 0.88, "PBEsol": 0.85, "RPBE": 0.74}, "in r²SCAN": {"parts": [{"part": "Si vacancy", "site's depth under the top": 0.0}, {"part": "Si on Ni's site", "site's depth under the top": 1.0}], "the parts' distances from each other, from an antisite's lattice site": [2.32], "other atoms far off any site, with that distance": [["Ni", 1.23], ["Si", 1.07]]}}], "hops, with energies likewise": [{"hop": 1, "from form": 4, "to form": 5, "moves": ["Ni goes 1.73 Å, from Ni's site to off the sites", "Si goes 1.37 Å, from Si's site to off the sites", "Si goes 1.08 Å, from Ni's site to Si's site"], "saddle, eV": {"r²SCAN": 0.55, "PBEsol": 0.5, "RPBE": 0.47}}, {"hop": 2, "from form": 4, "to form": 7, "moves": ["Si goes 2.4 Å, from Ni's site to off the sites"], "saddle, eV": {"r²SCAN": 0.62, "PBEsol": 0.69, "RPBE": 0.56}}, {"hop": 3, "from form": 3, "to form": 5, "moves": ["Ni goes 1.76 Å, from Ni's site to off the sites", "Si goes 1.42 Å, from Si's site to off the sites"], "saddle, eV": {"r²SCAN": 0.72, "PBEsol": 0.64, "RPBE": 0.65}}, {"hop": 4, "from form": 9, "to form": 12, "moves": ["Si goes 1.5 Å, from off the sites to Ni's site"], "saddle, eV": {"r²SCAN": 0.82, "PBEsol": 0.73, "RPBE": 0.73}, "r²SCAN Vineyard prefactor from form 1, THz": 12.0}, {"hop": 5, "from form": 1, "to form": 5, "moves": ["Ni goes 1.6 Å, from Ni's site to off the sites"], "saddle, eV": {"r²SCAN": 0.84, "PBEsol": 0.74, "RPBE": 0.7}}, {"hop": 6, "from form": 2, "to form": 1, "moves": ["Si goes 2.9 Å, from off the sites to Si's site"], "saddle, eV": {"r²SCAN": 0.82, "PBEsol": 0.89, "RPBE": 0.77}, "r²SCAN Vineyard prefactor from form 1, THz": 2.6}, {"hop": 7, "from form": 12, "to form": 2, "moves": ["Ni goes 1.74 Å, from off the sites to Ni's site", "Si goes 1.39 Å"], "saddle, eV": {"r²SCAN": 0.89, "PBEsol": 0.88, "RPBE": 0.79}, "r²SCAN Vineyard prefactor from form 1, THz": 35.0}, {"hop": 8, "from form": 10, "to form": 1, "moves": ["Si goes 1.75 Å, from Ni's site to off the sites", "Ni goes 1.63 Å, from off the sites to Ni's site"], "saddle, eV": {"r²SCAN": 0.9, "PBEsol": 0.83, "RPBE": 0.77}}, {"hop": 9, "from form": 13, "to form": 6, "moves": ["Ni goes 1.4 Å, from off the sites to Ni's site", "Si goes 1.04 Å, from off the sites to Ni's site"], "saddle, eV": {"r²SCAN": 0.89, "PBEsol": 0.87, "RPBE": 0.75}}, {"hop": 10, "from form": 11, "to form": 8, "moves": ["Si goes 1.64 Å, from Si's site to Ni's site"], "saddle, eV": {"r²SCAN": 0.93, "PBEsol": 0.83, "RPBE": 0.8}}, {"hop": 11, "from form": 4, "to form": 9, "moves": ["Ni goes 2.09 Å, from Ni's site to off the sites", "Si goes 1.15 Å, from Ni's site to off the sites", "Si goes 1.04 Å, from Si's site to off the sites"], "saddle, eV": {"r²SCAN": 1.04, "PBEsol": 0.98, "RPBE": 0.87}, "r²SCAN Vineyard prefactor from form 1, THz": 35.0}, {"hop": 12, "from form": 8, "to form": 13, "moves": ["Si goes 2.04 Å, from Ni's site to Si's site"], "saddle, eV": {"r²SCAN": 1.01, "PBEsol": 1.01, "RPBE": 0.87}}, {"hop": 13, "from form": 6, "to form": 3, "moves": ["Si goes 2.35 Å, from Ni's site to Si's site"], "saddle, eV": {"r²SCAN": 1.08, "PBEsol": 1.01, "RPBE": 0.95}, "r²SCAN Vineyard prefactor from form 1, THz": 60.0}, {"hop": 14, "from form": 7, "to form": 10, "moves": ["Si goes 1.85 Å, from off the sites to Ni's site", "Ni goes 1.79 Å, from Ni's site to off the sites"], "saddle, eV": {"r²SCAN": 1.14, "PBEsol": 1.17, "RPBE": 1.0}, "r²SCAN Vineyard prefactor from form 1, THz": 7.9}, {"hop": 15, "from form": 1, "to form": 11, "moves": ["Si goes 1.8 Å", "Ni goes 2.0 Å, from Ni's site to off the sites"], "saddle, eV": {"r²SCAN": 1.28, "PBEsol": 1.15, "RPBE": 1.06}, "r²SCAN Vineyard prefactor from form 1, THz": 110.0}], "directions": {"along [100]": {"the hops in one period of r²SCAN's route, each in some orientation and sense": [11, 4, 7, 6, 5, 1], "limiting hop": {"r²SCAN": 11, "PBEsol": 11, "RPBE": 11}, "migration barrier, eV": {"r²SCAN": 1.04, "PBEsol": 0.98, "RPBE": 0.87, "spread": "0.16 eV, or 17% of their mean size"}, "activation energy, with its formation, eV": {"r²SCAN": 1.8, "PBEsol": 1.74, "RPBE": 1.59, "spread": "0.21 eV, or 12% of their mean size"}, "rates": {"r²SCAN unstable mode, i THz": 2.9, "r²SCAN Vineyard prefactor from form 1, in the fixed cell, THz": 35.0, "log10 of the passages over one such saddle each way, per second, over the number of defects in the lowest form": {"100 °C": {"r²SCAN": -0.5, "PBEsol": 0.3, "RPBE": 1.8, "spread": 2.3}, "300 °C": {"r²SCAN": 4.4, "PBEsol": 4.9, "RPBE": 5.9, "spread": 1.5}, "400 °C": {"r²SCAN": 5.8, "PBEsol": 6.2, "RPBE": 7.0, "spread": 1.2}}}, "log10 of the defect's own diffusion coefficient at 300 °C, in cm²/s": {"r²SCAN": -10.4, "PBEsol": -10.1, "RPBE": -9.3}, "log10 of δD, in cm³/s": {"100 °C": {"r²SCAN": -32.2, "PBEsol": -31.6, "RPBE": -29.6, "spread": 2.6}, "300 °C": {"r²SCAN": -23.8, "PBEsol": -23.5, "RPBE": -22.3, "spread": 1.5}, "400 °C": {"r²SCAN": -21.5, "PBEsol": -21.3, "RPBE": -20.3, "spread": 1.2}}, "limiting saddle, in r²SCAN": {"moving atoms": [{"element": "Ni", "off the straight line": 0.49, "neighbours": {"Si": "1 at 2.22, 1 at 2.23, 2 at 2.27"}, "Bader charge": -0.52}, {"element": "Si", "off the straight line": 0.14, "neighbours": {"Ni": "1 at 2.27, 1 at 2.38, 1 at 2.43", "Si": "2 at 2.47, 1 at 2.58"}, "Bader charge": 0.18}, {"element": "Si", "off the straight line": 0.11, "neighbours": {"Ni": "1 at 2.23, 1 at 2.27, 1 at 2.31", "Si": "1 at 2.47, 1 at 2.53"}, "Bader charge": 0.3}], "structure": {"elements, in order": "Si48Ni32Si64Ni63", "positions": [[11.8635, -8.3797, 6.5], [11.1356, -11.6281, 6.5], [4.1971, 3.0218, 7.4558], [13.6911, -6.7234, 7.4558], [11.8635, -6.6585, 9.3671], [11.1356, -9.9069, 9.3671], [6.7526, -1.8828, 6.5], [6.0247, -5.1312, 6.5], [9.3081, -3.475, 7.4558], [8.5802, -0.2266, 7.4558], [6.7526, -0.1616, 9.3671], [6.0247, -3.41, 9.3671], [6.7526, 4.614, 6.5], [6.0247, 1.3656, 6.5], [9.3081, 3.0218, 7.4558], [8.5802, 6.2703, 7.4558], [6.7526, 6.3352, 9.3671], [6.0247, 3.0868, 9.3671], [16.9744, -1.8828, 6.5], [16.2465, -5.1312, 6.5], [9.3081, 9.5187, 7.4558], [18.802, -0.2266, 7.4558], [16.9744, -0.1616, 9.3671], [16.2465, -3.41, 9.3671], [11.8635, -1.8828, 6.5], [11.1356, -5.1312, 6.5], [14.419, -3.475, 7.4558], [13.6911, -0.2266, 7.4558], [11.8635, -0.1616, 9.3671], [11.1356, -3.41, 9.3671], [11.8635, 4.614, 6.5], [11.1356, 1.3656, 6.5], [14.419, 3.0218, 7.4558], [13.6911, 6.2703, 7.4558], [11.8635, 6.3352, 9.3671], [11.1356, 3.0868, 9.3671], [1.6417, -1.8828, 6.5], [11.1356, 7.8624, 6.5], [4.1971, -3.475, 7.4558], [3.4692, -0.2266, 7.4558], [1.6417, -0.1616, 9.3671], [11.1356, 9.5836, 9.3671], [6.7526, -8.3797, 6.5], [16.2465, 1.3656, 6.5], [9.3081, -9.9718, 7.4558], [8.5802, -6.7234, 7.4558], [6.7526, -6.6585, 9.3671], [16.2465, 3.0868, 9.3671], [10.2611, -8.0234, 8.2363], [2.5162, 1.7218, 8.2363], [10.1826, -11.8553, 8.5866], [12.8165, -8.6069, 8.5866], [5.1501, -1.5266, 8.2363], [7.6271, -4.775, 8.2363], [5.0717, -5.3584, 8.5866], [7.7056, -2.11, 8.5866], [5.1501, 4.9703, 8.2363], [7.6271, 1.7218, 8.2363], [5.0717, 1.1384, 8.5866], [7.7056, 4.3868, 8.5866], [15.372, -1.5266, 8.2363], [7.6271, 8.2187, 8.2363], [15.2935, -5.3584, 8.5866], [17.9274, -2.11, 8.5866], [10.2611, -1.5266, 8.2363], [12.7381, -4.775, 8.2363], [10.1826, -5.3584, 8.5866], [12.8165, -2.11, 8.5866], [10.2611, 4.9703, 8.2363], [12.7381, 1.7218, 8.2363], [10.1826, 1.1384, 8.5866], [12.8165, 4.3868, 8.5866], [10.2611, 11.4671, 8.2363], [12.7381, 8.2187, 8.2363], [10.1826, 7.6352, 8.5866], [2.5947, -2.11, 8.5866], [15.372, 4.9703, 8.2363], [17.849, 1.7218, 8.2363], [15.2935, 1.1384, 8.5866], [7.7056, -8.6069, 8.5866], [4.185, 4.6609, 10.338], [3.4574, 1.4136, 10.3487], [1.5829, 1.4496, 12.2771], [11.1717, -8.2969, 12.2395], [4.0114, -0.1875, 13.3321], [3.4578, 2.9406, 13.2768], [9.9299, -11.2116, 14.7551], [1.0533, -0.2786, 14.9482], [9.2949, -1.8382, 10.3408], [8.5901, -5.0775, 10.343], [6.7269, -5.0401, 12.2176], [6.0141, -1.7695, 12.2213], [9.2792, -6.8457, 13.3032], [8.6, -3.5766, 13.2859], [6.757, -3.549, 14.9503], [5.9576, -6.7971, 14.9863], [9.3056, 4.6636, 10.3278], [8.5913, 1.4108, 10.3292], [6.7467, 1.481, 12.1883], [6.0612, 4.7035, 12.1987], [9.2874, -0.3205, 13.2548], [8.6025, 2.9455, 13.2467], [6.8032, 2.9451, 14.9723], [5.9465, -0.2688, 14.8611], [9.3014, 11.1733, 10.3332], [8.5842, 7.9162, 10.3322], [6.7306, 7.9597, 12.2209], [16.2861, -1.7826, 12.2165], [9.2941, 6.2023, 13.2539], [8.6205, 9.4612, 13.2659], [17.0333, -3.533, 14.9614], [5.9964, 6.1752, 14.9531], [14.4165, -1.8344, 10.3391], [13.6977, -5.0775, 10.337], [11.8421, -5.0373, 12.2305], [11.162, -1.7875, 12.2147], [14.4135, -6.7935, 13.2596], [13.7258, -3.5529, 13.2768], [11.8985, -3.5585, 14.952], [11.1601, -6.936, 14.8944], [14.4164, 4.6586, 10.3356], [13.7009, 1.4133, 10.3354], [11.8373, 1.455, 12.2092], [11.1604, 4.7067, 12.2094], [14.4075, -0.3028, 13.2661], [13.7107, 2.9349, 13.2626], [11.8912, 2.9343, 14.9573], [11.0952, -0.3128, 14.9613], [4.1988, -1.8197, 10.3416], [13.7012, 7.909, 10.3358], [11.8254, 7.9409, 12.215], [11.1564, 11.2015, 12.1853], [14.3936, 6.1781, 13.2542], [3.4909, -3.6068, 13.2476], [11.9116, 9.4305, 14.9588], [11.0923, 6.18, 14.9784], [9.3088, -8.3097, 10.3223], [18.8267, 1.4, 10.3326], [16.9525, 1.4599, 12.2176], [16.2895, 4.698, 12.2254], [19.5725, -0.2692, 13.2984], [8.5456, -9.9627, 13.1335], [17.0175, 2.9551, 14.972], [16.24, -0.2821, 14.9555], [10.2687, -12.8852, 11.1535], [12.7309, -9.6516, 11.1322], [10.1721, -10.2072, 11.4121], [12.8222, -6.9698, 11.4395], [12.7674, -8.1164, 13.8983], [10.2093, -8.8722, 14.1704], [1.9543, 1.7041, 14.446], [5.1494, -6.4055, 11.1327], [7.623, -3.1447, 11.1522], [5.0657, -3.7252, 11.4431], [7.7019, -0.4751, 11.4439], [5.1747, -4.8823, 13.9609], [7.5756, -1.6226, 13.9451], [5.0691, -2.2381, 14.1953], [7.6534, -5.5101, 14.2052], [5.1361, 0.1214, 11.1654], [7.6404, 3.3525, 11.1118], [5.0525, 2.7768, 11.4394], [7.7182, 6.0272, 11.4385], [5.1986, 1.6604, 13.8837], [7.61, 4.8798, 13.9466], [5.1317, 4.2368, 14.1689], [7.6794, 1.0039, 14.173], [15.3695, -6.3953, 11.1284], [17.86, -3.1427, 11.1385], [15.2912, -3.7202, 11.4452], [17.9504, -0.46, 11.4606], [15.4176, -4.8625, 13.9781], [17.8471, -1.5913, 13.9576], [15.3517, -2.2384, 14.1991], [7.6772, 7.5079, 14.2028], [10.2558, -6.4026, 11.1682], [12.7445, -3.1494, 11.1449], [10.1755, -3.7272, 11.4541], [12.8283, -0.4762, 11.4413], [10.2949, -4.9176, 13.9925], [12.7125, -1.6193, 13.9563], [10.219, -2.2649, 14.1933], [12.7872, -5.4947, 14.2089], [10.2581, 0.0939, 11.1272], [12.7449, 3.3446, 11.1321], [10.1795, 2.7719, 11.4362], [12.8242, 6.0145, 11.436], [10.2867, 1.6214, 13.9485], [12.7011, 4.8657, 13.955], [10.217, 4.2465, 14.1888], [12.7748, 0.9901, 14.1902], [10.2555, 6.5923, 11.1197], [2.5253, -3.1545, 11.1338], [10.1732, 9.2658, 11.4338], [2.6037, -0.4779, 11.4353], [10.29, 8.1339, 13.9799], [2.484, -1.6934, 13.8883], [10.2442, 10.7837, 14.2069], [12.7695, 7.4679, 14.1989], [15.3737, 0.0989, 11.1329], [7.6226, -9.6503, 11.0556], [15.2868, 2.7739, 11.4479], [7.7165, -6.9752, 11.4488], [15.4156, 1.6339, 13.9578], [7.5728, -8.1044, 14.0184], [15.3217, 4.2432, 14.2016], [17.9547, 1.0457, 14.2167]]}}}, "across [100]": {"the hops in one period of r²SCAN's route, each in some orientation and sense": [14, 8, 5, 1, 2, 14, 8, 5, 1, 2], "limiting hop": {"r²SCAN": 14, "PBEsol": 14, "RPBE": 14}, "migration barrier, eV": {"r²SCAN": 1.14, "PBEsol": 1.17, "RPBE": 1.0, "spread": "0.17 eV, or 15% of their mean size"}, "activation energy, with its formation, eV": {"r²SCAN": 1.91, "PBEsol": 1.93, "RPBE": 1.72, "spread": "0.20 eV, or 11% of their mean size"}, "rates": {"r²SCAN unstable mode, i THz": 2.9, "r²SCAN Vineyard prefactor from form 1, in the fixed cell, THz": 7.9, "log10 of the passages over one such saddle each way, per second, over the number of defects in the lowest form": {"100 °C": {"r²SCAN": -2.5, "PBEsol": -2.9, "RPBE": -0.6, "spread": 2.3}, "300 °C": {"r²SCAN": 2.8, "PBEsol": 2.6, "RPBE": 4.1, "spread": 1.5}, "400 °C": {"r²SCAN": 4.3, "PBEsol": 4.1, "RPBE": 5.4, "spread": 1.3}}}, "log10 of the defect's own diffusion coefficient at 300 °C, in cm²/s": {"r²SCAN": -12.3, "PBEsol": -12.4, "RPBE": -11.0}, "log10 of δD, in cm³/s": {"100 °C": {"r²SCAN": -34.7, "PBEsol": -34.9, "RPBE": -32.2, "spread": 2.7}, "300 °C": {"r²SCAN": -25.7, "PBEsol": -25.8, "RPBE": -24.1, "spread": 1.7}, "400 °C": {"r²SCAN": -23.2, "PBEsol": -23.3, "RPBE": -21.8, "spread": 1.5}}, "limiting saddle, in r²SCAN": {"moving atoms": [{"element": "Si", "off the straight line": 0.58, "neighbours": {"Ni": "1 at 2.26, 1 at 2.34", "Si": "1 at 2.40, 1 at 2.47"}, "Bader charge": 0.25}, {"element": "Ni", "off the straight line": 0.08, "neighbours": {"Si": "1 at 2.21, 1 at 2.26, 1 at 2.29, 1 at 2.34", "Ni": "1 at 2.50, 1 at 2.80"}, "Bader charge": -0.36}], "structure": {"elements, in order": "Si48Ni32Si64Ni63", "positions": [[11.8635, -8.3797, 6.5], [11.1356, -11.6281, 6.5], [4.1971, 3.0218, 7.4558], [13.6911, -6.7234, 7.4558], [11.8635, -6.6585, 9.3671], [11.1356, -9.9069, 9.3671], [6.7526, -1.8828, 6.5], [6.0247, -5.1312, 6.5], [9.3081, -3.475, 7.4558], [8.5802, -0.2266, 7.4558], [6.7526, -0.1616, 9.3671], [6.0247, -3.41, 9.3671], [6.7526, 4.614, 6.5], [6.0247, 1.3656, 6.5], [9.3081, 3.0218, 7.4558], [8.5802, 6.2703, 7.4558], [6.7526, 6.3352, 9.3671], [6.0247, 3.0868, 9.3671], [16.9744, -1.8828, 6.5], [16.2465, -5.1312, 6.5], [9.3081, 9.5187, 7.4558], [18.802, -0.2266, 7.4558], [16.9744, -0.1616, 9.3671], [16.2465, -3.41, 9.3671], [11.8635, -1.8828, 6.5], [11.1356, -5.1312, 6.5], [14.419, -3.475, 7.4558], [13.6911, -0.2266, 7.4558], [11.8635, -0.1616, 9.3671], [11.1356, -3.41, 9.3671], [11.8635, 4.614, 6.5], [11.1356, 1.3656, 6.5], [14.419, 3.0218, 7.4558], [13.6911, 6.2703, 7.4558], [11.8635, 6.3352, 9.3671], [11.1356, 3.0868, 9.3671], [1.6417, -1.8828, 6.5], [11.1356, 7.8624, 6.5], [4.1971, -3.475, 7.4558], [3.4692, -0.2266, 7.4558], [1.6417, -0.1616, 9.3671], [11.1356, 9.5836, 9.3671], [6.7526, -8.3797, 6.5], [16.2465, 1.3656, 6.5], [9.3081, -9.9718, 7.4558], [8.5802, -6.7234, 7.4558], [6.7526, -6.6585, 9.3671], [16.2465, 3.0868, 9.3671], [10.2611, -8.0234, 8.2363], [2.5162, 1.7218, 8.2363], [10.1826, -11.8553, 8.5866], [12.8165, -8.6069, 8.5866], [5.1501, -1.5266, 8.2363], [7.6271, -4.775, 8.2363], [5.0717, -5.3584, 8.5866], [7.7056, -2.11, 8.5866], [5.1501, 4.9703, 8.2363], [7.6271, 1.7218, 8.2363], [5.0717, 1.1384, 8.5866], [7.7056, 4.3868, 8.5866], [15.372, -1.5266, 8.2363], [7.6271, 8.2187, 8.2363], [15.2935, -5.3584, 8.5866], [17.9274, -2.11, 8.5866], [10.2611, -1.5266, 8.2363], [12.7381, -4.775, 8.2363], [10.1826, -5.3584, 8.5866], [12.8165, -2.11, 8.5866], [10.2611, 4.9703, 8.2363], [12.7381, 1.7218, 8.2363], [10.1826, 1.1384, 8.5866], [12.8165, 4.3868, 8.5866], [10.2611, 11.4671, 8.2363], [12.7381, 8.2187, 8.2363], [10.1826, 7.6352, 8.5866], [2.5947, -2.11, 8.5866], [15.372, 4.9703, 8.2363], [17.849, 1.7218, 8.2363], [15.2935, 1.1384, 8.5866], [7.7056, -8.6069, 8.5866], [4.1894, 4.6475, 10.337], [3.4463, 1.4311, 10.3623], [1.518, 1.4926, 12.3628], [11.1652, -8.246, 12.178], [4.2288, -0.3672, 13.2261], [3.3847, 2.9019, 13.4188], [8.9527, -8.9626, 15.4261], [0.9168, -0.1871, 14.7201], [9.2982, -1.8471, 10.3363], [8.5772, -5.0956, 10.3385], [6.7101, -5.0629, 12.2308], [6.0612, -1.8083, 12.2018], [9.2276, -6.8003, 13.2029], [8.6173, -3.6185, 13.2939], [6.7887, -3.573, 14.9686], [5.9704, -6.8595, 14.9792], [9.3075, 4.6606, 10.3278], [8.5891, 1.4021, 10.3319], [6.7193, 1.4595, 12.1961], [6.0674, 4.7014, 12.1717], [9.2903, -0.3339, 13.2527], [8.6064, 2.9213, 13.2395], [6.7782, 2.9269, 14.9234], [5.9894, -0.3123, 14.9484], [9.3082, 11.1758, 10.3408], [8.5907, 7.9146, 10.3317], [6.7252, 7.9492, 12.2257], [16.2768, -1.7908, 12.2156], [9.2822, 6.1861, 13.2517], [8.6031, 9.4585, 13.2597], [17.0359, -3.5231, 14.9715], [5.9952, 6.1572, 14.9591], [14.4115, -1.8423, 10.3362], [13.7019, -5.0667, 10.3254], [11.8425, -5.0385, 12.2277], [11.1612, -1.7996, 12.216], [14.4769, -6.739, 13.2087], [13.726, -3.5793, 13.2831], [11.9008, -3.5918, 14.9379], [11.1447, -7.129, 14.7445], [14.3944, 4.6514, 10.3224], [13.6955, 1.4012, 10.3351], [11.833, 1.4472, 12.2109], [11.1575, 4.6998, 12.2054], [14.4051, -0.2962, 13.2615], [13.7059, 2.9193, 13.2499], [11.8925, 2.9298, 14.9506], [11.0981, -0.334, 14.9629], [4.1663, -1.8316, 10.3404], [13.6846, 7.9188, 10.3322], [11.8253, 7.9481, 12.219], [11.1455, 11.2128, 12.2156], [14.384, 6.1828, 13.2603], [3.4973, -3.5884, 13.2678], [11.8824, 9.4352, 14.9333], [11.0852, 6.172, 14.9642], [9.2945, -8.3393, 10.3294], [18.8114, 1.4326, 10.3478], [16.9336, 1.4466, 12.2373], [16.1917, 4.6981, 12.1632], [19.4763, -0.1953, 13.2994], [8.7297, -10.1907, 13.2964], [17.0435, 3.0156, 15.0184], [16.1809, -0.3112, 14.9832], [10.2598, -12.8744, 11.1722], [12.7446, -9.6368, 11.1765], [10.1824, -10.2034, 11.4458], [12.8448, -6.9436, 11.4033], [10.7138, -9.3281, 14.0556], [12.8465, -8.0694, 13.7305], [2.6806, 0.9094, 14.1122], [5.1232, -6.4025, 11.1127], [7.6368, -3.17, 11.1503], [5.0651, -3.7364, 11.4336], [7.7151, -0.4848, 11.4378], [5.1733, -4.8932, 13.985], [7.6061, -1.6549, 13.9529], [5.124, -2.2776, 14.1931], [7.6371, -5.5224, 14.2283], [5.1386, 0.0908, 11.1112], [7.644, 3.3414, 11.112], [5.0488, 2.7731, 11.4511], [7.7254, 6.0227, 11.4294], [5.1897, 1.6129, 13.9332], [7.6015, 4.8588, 13.9277], [5.1236, 4.232, 14.1241], [7.6735, 0.9772, 14.1693], [15.3847, -6.3942, 11.0883], [17.856, -3.1531, 11.1277], [15.2919, -3.7265, 11.4453], [17.9344, -0.4785, 11.4313], [15.4305, -4.8552, 14.0123], [17.8195, -1.5989, 13.9579], [15.331, -2.2481, 14.2004], [7.6738, 7.5018, 14.2073], [10.2578, -6.4018, 11.1225], [12.7423, -3.1502, 11.149], [10.1726, -3.7458, 11.4527], [12.8262, -0.4829, 11.4455], [10.2899, -4.9879, 14.0423], [12.7121, -1.6389, 13.9519], [10.2226, -2.2877, 14.1947], [12.7765, -5.5282, 14.1931], [10.2579, 0.0814, 11.1274], [12.7299, 3.3345, 11.122], [10.1778, 2.7619, 11.4311], [12.814, 6.0201, 11.437], [10.2873, 1.6044, 13.9557], [12.6946, 4.8574, 13.9487], [10.2128, 4.231, 14.1823], [12.7677, 0.9819, 14.1958], [10.2563, 6.5926, 11.1258], [2.5131, -3.1512, 11.1508], [10.173, 9.2737, 11.4417], [2.5866, -0.4505, 11.4719], [10.2782, 8.1137, 13.9617], [2.5013, -1.6628, 13.9376], [10.2181, 10.7559, 14.1935], [12.7615, 7.4738, 14.1998], [15.3696, 0.0864, 11.12], [7.6356, -9.6451, 11.1976], [15.2781, 2.7498, 11.4327], [7.6848, -6.9902, 11.424], [15.3901, 1.6317, 14.0206], [7.5384, -8.0895, 13.7804], [15.3013, 4.235, 14.1894], [17.8281, 1.0016, 14.2134]]}}}}, "in a cell of 104 sites, which isn't used": {"effective formation energy, eV": {"r²SCAN": 0.76, "PBEsol": 0.76, "RPBE": 0.72}, "migration barrier, eV": {"along [100]": {"r²SCAN": 1.27, "PBEsol": 1.16, "RPBE": 1.07}, "across [100]": {"r²SCAN": 1.36, "PBEsol": 1.28, "RPBE": 1.2}}}, "for reference, copper's vacancy on (111), calculated alike": {"migration barrier, eV": {"r²SCAN": 0.74, "PBEsol": 0.75, "RPBE": 0.63}, "activation energy, with its formation, eV": {"r²SCAN": 1.61, "PBEsol": 1.68, "RPBE": 1.35}}, "doubts": ["Some of these results are doubtful; see the notes after them."], "notes_on_the_results": {"doubts": ["The potential's search left paths untried or unsettled that might be lower.", "From r²SCAN with 104 sites to r²SCAN with the 208 that are used, its barrier along [100] goes from 1.27 to 1.04 eV and its barrier across [100] goes from 1.36 to 1.14 eV. That may come from the cell, or from a form or route that one search missed."]}, "run_times": ["r²SCAN relaxation of the crystal, and its stresses in each functional, in the DFT code (8 atoms): 118 s on 16 vCPUs (AMD EPYC).", "r²SCAN relaxation of the clean face in the DFT code (26 atoms): 26 s on 16 vCPUs (AMD EPYC).", "r²SCAN relaxation (104 atoms): 48 s on 16 vCPUs (AMD EPYC).", "r²SCAN single point, with a search for lower electronic states, in the DFT code (104 atoms): 541 s on 16 vCPUs (AMD EPYC).", "PBEsol single point, with a search for lower electronic states, in the DFT code (104 atoms): 213 s on 16 vCPUs (AMD EPYC).", "RPBE single point, with a search for lower electronic states, in the DFT code (104 atoms): 314 s on 16 vCPUs (AMD EPYC).", "r²SCAN vibrations in the DFT code, 9 runs (103 to 208 atoms): 68 to 3,648 s each on one H200.", "search for forms and paths on a learned potential, 2 runs (103 to 207 atoms): 5,357 to 11,294 s each on 16 vCPUs (AMD EPYC).", "r²SCAN single points on proposed structures in the DFT code, 17 runs (103 to 207 atoms): 14 to 36 s each on one H200.", "r²SCAN single points on proposed structures in the DFT code, 5 runs (103 to 207 atoms): 15 to 36 s each on one H100.", "r²SCAN relaxation, 30 runs (103 to 208 atoms): 9 to 24 s each on one H200.", "r²SCAN climbing-image elastic band in the DFT code, 31 runs (103 to 207 atoms): 20 to 96 s each on one H200.", "r²SCAN climbing-image elastic band in the DFT code, 7 runs (103 to 207 atoms): 28 to 91 s each on one H100.", "r²SCAN single point, with a search for lower electronic states, in the DFT code, 47 runs (103 to 208 atoms): 27 to 61 s each on one H200.", "PBEsol single point, with a search for lower electronic states, in the DFT code, 53 runs (103 to 208 atoms): 14 to 35 s each on one H200.", "RPBE single point, with a search for lower electronic states, in the DFT code, 51 runs (103 to 208 atoms): 15 to 31 s each on one H200.", "r²SCAN single point, with a search for lower electronic states, in the DFT code, 15 runs (103 to 207 atoms): 30 to 64 s each on one H100.", "PBEsol single point, with a search for lower electronic states, in the DFT code, 9 runs (103 to 207 atoms): 15 to 47 s each on one H100.", "RPBE single point, with a search for lower electronic states, in the DFT code, 11 runs (103 to 207 atoms): 16 to 47 s each on one H100.", "search for forms and paths on a learned potential (207 atoms): 5,300 s on 32 vCPUs (Intel Xeon).", "r²SCAN relaxation, 3 runs (207 atoms): 14 to 16 s each on one H100.", "r²SCAN vibrations, for some of the atoms, in the DFT code, 8 runs (207 atoms): 525 to 552 s each on one H100."]}